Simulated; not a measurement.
{"series": "Co(CO)(NO)*, on the clean faces of conductors", "what_changes": "the face", "about": "These values are gathered from the members' own records, and the series may have further members that aren't given here. A pair of members is compared in the methods that have both. The methods disagree on it if two put it in opposite orders, each by more than any stated margin, and it's otherwise too close to tell if one is within that margin. Signs are counted likewise. A percentage is null where the mean size is within the margin. Agreement between methods doesn't show that they're right.", "quantities": [{"quantity": "the energy of Co(solid) + CH4(g) + 2 H2O(g) + NH3(g) → Co(CO)(NO)* + 5.5 H2(g), in eV", "methods_and_checks": ["Plane-wave PAW DFT. rev-vdW-DF2 made the structures and vibrations, from starts that learned potentials proposed, and r²SCAN+rVV10, optB88-vdW and RPBE are single points on those structures. optB88-vdW is close kin to rev-vdW-DF2, so their agreement shows little, and RPBE has no dispersion, so it binds large fragments too weakly. A star marks what is adsorbed. Each fragment is alone in its cell on a clean face, where a film that grows is crowded and rough. Energies are electronic, with no zero-point energy unless they say so. Against 9 binding energies of H, O and small molecules on Ru, Rh and Ir, derived from measurements, the mean absolute error was 0.33 eV (29% of the mean size) in rev-vdW-DF2, 0.49 (43%) in r²SCAN+rVV10, 0.33 (29%) in optB88-vdW and 0.29 (25%) in RPBE. In rev-vdW-DF2, all of them were too strong. RPBE's error is mostly that of NH₃ and two alkanes, which it binds too weakly or not at all. In rev-vdW-DF2, 7 differences between them of over 0.2 eV (0.61 on average) were 25% off, and 100% had the right sign. So rev-vdW-DF2 missed our pass mark (0.2 eV and 25%, with differences under 50% off and 85% right in sign). Trends between faces are barely tested. No measured case had a halogen, a precursor or a large ligand, or was on Mo or a compound. In all 26 whole reactions that were checked against tabulated enthalpies (of metal halides, carbonyls and RuO₄), all four methods put the way from the gaseous precursor to the film too far uphill, by a mean 1.6 to 1.9 eV a molecule (47% to 57% of the mean size). Their spread doesn't show this error, and how it's shared among the steps is unknown."], "members": [{"member": "Co(0001)", "note": "It has a ligand that touches its Co only by another atom than the usual C, which is 2.45 Å away. It has a ligand that touches its Co only by another atom than the usual N, which is 2.55 Å away.", "rev-vdW-DF2": 3.37, "r²SCAN+rVV10": 4.25, "optB88-vdW": 3.26, "RPBE": 4.8}, {"member": "CoAl(110)", "note": "It has a ligand that touches its Co only by another atom than the usual C, which is 2.50 Å away. It has a moment, but r²SCAN+rVV10 would make the whole slab a magnet. So that method ran without spin, and its energy includes rev-vdW-DF2's change with spin, of -0.01 eV.", "rev-vdW-DF2": 3.0, "r²SCAN+rVV10": 3.67, "optB88-vdW": 2.92, "RPBE": 3.89}, {"member": "CoSi(100)", "rev-vdW-DF2": 2.8, "r²SCAN+rVV10": 3.48, "optB88-vdW": 2.62, "RPBE": 3.5}, {"member": "CoSi₂(110)", "rev-vdW-DF2": 3.04, "r²SCAN+rVV10": 3.59, "optB88-vdW": 2.85, "RPBE": 3.92}, {"member": "CoSi₂(111)", "rev-vdW-DF2": 3.07, "r²SCAN+rVV10": 3.7, "optB88-vdW": 2.9, "RPBE": 3.93}], "agreement": {"margin": 0.05, "all methods but RPBE": {"on_each_member's_sign": {"agree": 5, "disagree": 0}, "on_each_pair's_order": {"agree": 7, "disagree": 0, "too_close_to_tell": 3}}, "all methods": {"on_each_member's_sign": {"agree": 5, "disagree": 0}, "on_each_pair's_order": {"agree": 7, "disagree": 0, "too_close_to_tell": 3}}, "r²SCAN+rVV10 against rev-vdW-DF2": {"on_each_member's_sign": {"agree": 5, "disagree": 0}, "on_each_pair's_order": {"agree": 7, "disagree": 0, "too_close_to_tell": 3}, "mean_difference": 0.682, "mean_absolute_difference_as_percent_of_the_mean_size": 22.3, "mean_absolute_difference_in_changes_between_members_as_percent_of_their_mean_size": 58.7}, "optB88-vdW against rev-vdW-DF2": {"on_each_member's_sign": {"agree": 5, "disagree": 0}, "on_each_pair's_order": {"agree": 7, "disagree": 0, "too_close_to_tell": 3}, "mean_difference": -0.146, "mean_absolute_difference_as_percent_of_the_mean_size": 4.8, "mean_absolute_difference_in_changes_between_members_as_percent_of_their_mean_size": 24.0}, "RPBE against rev-vdW-DF2": {"on_each_member's_sign": {"agree": 5, "disagree": 0}, "on_each_pair's_order": {"agree": 7, "disagree": 0, "too_close_to_tell": 3}, "mean_difference": 0.952, "mean_absolute_difference_as_percent_of_the_mean_size": 31.2, "mean_absolute_difference_in_changes_between_members_as_percent_of_their_mean_size": 123.1}}}]}